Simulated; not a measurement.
{"formula": "Co3Sn4", "space_group": "C2/m", "property": "electric field gradients and quadrupole couplings", "method": {"name": "r²SCAN", "program": "dft", "known_error": "In our tests on 74 crystals, none a known magnet or with a U, 83 quadrupole couplings lay typically 10% from the measured ones, but small ones can be far off, and in four salts with nearly degenerate d orbitals Fe's Mössbauer splittings were mostly 1.6 to 3 times too large."}, "notes": ["The gradients are for atoms at rest. Vzz is the tensor's principal value of largest size. A coupling is the size of eQVzz/h, for the isotope's tabulated quadrupole moment Q (Stone, IAEA, INDC(NDS)-0833, 2021). A site's number counts its element's sites in the structure's order.", "Spin–orbit coupling is left out, which can move the gradients at and beside Sn. In our tests it moved some heavy elements' by next to nothing, and Bi's in Bi₂Se₃ by over half.", "The gradients are those of the magnetic state, whose order, uneven filling of the orbitals or slight distortion can give a site a gradient or an asymmetry that the structure's symmetry forbids. Where it makes a site's atoms differ, the largest is given. An NQR line leaves out the hyperfine field of that order, which would split it.", "The remaining notes are on the crystal's structure and ground state.", "r²SCAN puts the magnetic metals Cr, Fe and Co too low in energy beside many of their compounds, so one that has been made can seem unstable, most of all where that element is among its competing phases. r²SCAN puts grey tin, the reference for Sn, about 0.1 eV per atom too far below white tin, the metal (against the real difference in Mehl et al., arXiv:2010.07168). So a metal's formation energy can be about 0.1 eV too high for each Sn atom, as our fit to measured intermetallics also finds, with a wide scatter. That changes its energy above the hull only where elemental Sn is a competing phase.", "r²SCAN can give a metal moments that are too large, or that the real one lacks, and can choose the wrong order."], "caution": "Some of these results are doubtful; see the notes after them.", "values": {"sites": {"Co1": {"Vzz_1e21_V_per_m2": -1.54, "asymmetry": 0.45, "Vzz_axis": "at 19° to its shortest bond (to Sn)", "isotope": "59Co", "quadrupole_coupling_size_MHz": 15.6, "highest_NQR_line_MHz": 3.28}, "Co2": {"Vzz_1e21_V_per_m2": -2.57, "asymmetry": 0.62, "Vzz_axis": "at 81° to its shortest bond (to Co)", "isotope": "59Co", "quadrupole_coupling_size_MHz": 26.1, "highest_NQR_line_MHz": 5.37}, "Sn1": {"Vzz_1e21_V_per_m2": -18.7, "asymmetry": 0.0}, "Sn2": {"Vzz_1e21_V_per_m2": -11.4, "asymmetry": 0.38}}}, "structure": {"cell": {"a": 12.385, "b": 3.99, "c": 5.271, "beta": 105.34}, "sites": [["Co", "2a", 0, 0, 0], ["Co", "4i", 0.2205, 0, 0.3632], ["Sn", "4i", 0.1692, 0, 0.8276], ["Sn", "4i", 0.4346, 0, 0.6961]], "relaxed_in": "r²SCAN", "starting_structure": "a calculated one from the Alexandria database"}, "ground_state": {"method": "r²SCAN", "program": "dft", "energy_above_hull_meV_per_atom": 70, "magnetic_order": "antiferromagnetic"}, "notes_on_the_results": {"notes": ["By Löwdin's projections, Co1's d orbitals hold 8.11 electrons, and dxy + dx²−y² − (dxz + dyz)/2 − dz² is −0.01, with z along the axis of Vzz; Co2's d orbitals hold 7.87 electrons, and dxy + dx²−y² − (dxz + dyz)/2 − dz² is −0.17, with z along the axis of Vzz. These counts move charge from anions to cations, so they compare only between sites with like neighbours, and to about 0.03 electron. A positive imbalance makes Vzz more positive, but uneven p orbitals, which aren't counted, often outweigh it.", "At Sn1 and Sn2, a coarser mesh of k-points may change the gradient by up to a quarter, or by 0.04 × 10²¹ V/m² where it is small."]}, "run_times": {"this_property": ["r²SCAN single point with electric field gradients, 2 runs (14 atoms, spin-polarised): 50 s (400 k-points) and 91 s (800 k-points) on 16 vCPUs (AMD EPYC).", "r²SCAN single point (14 atoms, 400 k-points, spin-polarised): 39 s on 16 vCPUs (AMD EPYC).", "Together these used 48 vCPU-minutes."]}}